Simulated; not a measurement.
{"formula": "Ba8Si6Bi", "space_group": "Pbcn", "property": "relaxed structure and formation energy", "method": {"name": "r²SCAN", "program": "dft", "known_error": "On alloys and other crystals with few anions or none in our tests, it missed measured formation enthalpies by 0.05 eV per atom and volumes by 1.5% on average. Its competing phases and elements may have used any of our builds. Put on one zero, their energies agreed within 0.13 meV per atom in nine of ten, but about one magnetic run in fifty ended in another state."}, "notes": ["A learned potential took the relaxation's first steps, and DFT finished it. No distortion of lower symmetry was looked for, except any that an order of spins or orbitals brings, so the crystal may be unstable against one.", "The values with spin–orbit coupling rest on a further run, with no atom moved and the spins started along c. All the others leave it out.", "The hull is built from a list of measured and predicted phases of these elements, in the same method. Most of those were relaxed by a learned potential and then loosely by DFT, which in a few left the potential's cell as it was.", "Without spin–orbit coupling, which lowers free atoms of Tl, Pb, Bi and Po, the cohesive energy is too high.", "A label such as Ba1 counts that element's sites, in the structure's order.", "The formation energy is relative to bcc Ba, diamond Si and rhombohedral Bi.", "Our list of phases has no other structure of this formula, so none was compared."], "caution": "Some of these results are doubtful; see the notes after them.", "structure": {"cell": {"a": 8.857, "b": 8.822, "c": 27.092}, "sites": [["Ba", "8d", 0.0549, 0.1811, 0.0841], ["Ba", "8d", 0.17, 0.1338, 0.676], ["Ba", "8d", 0.1836, 0.4964, 0.3127], ["Ba", "8d", 0.2116, 0.4946, 0.477], ["Si", "8d", 0.06, 0.2089, 0.5457], ["Si", "8d", 0.0699, 0.4221, 0.6012], ["Si", "8d", 0.129, 0.2303, 0.892], ["Bi", "4c", 0, 0.1812, 0.25]], "relaxed_in": "r²SCAN", "before_relaxation": {"source": "a guess, made by putting other elements into another crystal's structure, and relaxing or resizing it with learned potentials", "space_group": "Pbcn", "cell": {"a": 8.811, "b": 8.771, "c": 27.268}, "sites": [["Ba", "8d", 0.0499, 0.1749, 0.0811], ["Ba", "8d", 0.1789, 0.1319, 0.6745], ["Ba", "8d", 0.1868, 0.4896, 0.3156], ["Ba", "8d", 0.2105, 0.4954, 0.4774], ["Si", "8d", 0.0591, 0.2132, 0.5453], ["Si", "8d", 0.0751, 0.4206, 0.6013], ["Si", "8d", 0.1226, 0.2301, 0.8915], ["Bi", "4c", 0, 0.1767, 0.25]]}}, "values": {"formation_energy_eV_per_atom": -0.638, "energy_above_hull_meV_per_atom": 3, "cohesive_energy_eV_per_atom": 3.74, "band_gap_eV": 0.0, "states_at_fermi_level_per_eV_per_atom": 0.09, "unenhanced_sommerfeld_coefficient_mJ_per_K2_per_mol_of_atoms": 0.22, "density_g_per_cm3": 4.63, "volume_Å3_per_atom": 35.28, "magnetic_order": "ferromagnetic", "kind_of_order_is_decided_in_this_method": false, "net_moment_μB_per_formula_unit": 0.98, "formation_energy_with_spin_orbit_eV_per_atom": -0.635, "band_gap_with_spin_orbit_eV": 0.0, "states_at_fermi_level_with_spin_orbit_per_eV_per_atom": 0.1, "dimensions_of_bonding": 3, "is_polar": false, "nearest_neighbours_Å": {"Si–Si": 2.38, "Ba–Si": 3.26, "Ba–Bi": 3.64}, "neighbours": {"Ba1": "7 Si at 3.48 to 4.03 Å, 7 Ba at 3.83 to 4.47 Å and 1 Bi at 4.52 Å", "Ba2": "4 Si at 3.34 to 3.72 Å, 2 Bi at 3.74 and 3.90 Å and 3 Ba (1 at 3.85, 1 at 3.87 and 1 at 4.09 Å)", "Ba3": "3 Si (1 at 3.26, 1 at 3.32 and 1 at 3.37 Å), 2 Bi at 3.64 and 3.66 Å and 1 Ba at 4.09 Å", "Ba4": "8 Si at 3.34 to 3.65 Å and 4 Ba at 3.83 to 4.00 Å", "Si1": "2 Si at 2.38 and 2.41 Å (61° apart) and 8 Ba at 3.34 to 3.72 Å", "Si2": "2 Si at 2.41 and 2.45 Å (59° apart) and 7 Ba at 3.32 to 3.65 Å", "Si3": "2 Si at 2.38 and 2.45 Å (60° apart) and 7 Ba (5 at 3.26 to 3.43 and 2 at 3.91 to 4.03 Å)", "Bi": "10 Ba (8 at 3.64 to 3.90 and 2 at 4.52 Å)"}, "lowest_mixture_of_other_formulas": [{"formula": "BaSi", "space_group": "Cmcm", "share_of_atoms": 0.733, "formation_energy_eV_per_atom": -0.531, "structure_is_from": "the Materials Project"}, {"formula": "Ba5SiBi2", "space_group": "Pnma", "share_of_atoms": 0.267, "formation_energy_eV_per_atom": -0.942, "structure_is_by_analogy": true}], "energy_above_that_mixture_meV_per_atom": 3}, "notes_on_the_results": {"notes": ["The states at the Fermi level are averaged over about 0.1 eV. Its bands overlap so little that this average may be what gives it most of them, so they and the Sommerfeld coefficient are only rough.", "The relaxed crystal is itself among the listed phases, one built by analogy with a form of Ba₈SnSi₆.", "The magnetic order is undecided, since a rougher run with opposed spins, which are slight within the atomic spheres, ended near or below parallel spins and wasn't followed up. DFT often gives a metal weak moments that the real one lacks, so this one's may not be real.", "Any gap is under 0.05 eV, as the valence and conduction bands touch or nearly do. They are at most 0.03 eV apart.", "With spin–orbit coupling any gap is at most 0.03 eV."]}, "run_times": {"relaxation_and_ground_state": ["The learned potential PET-MAD, first guess at the structure, which DFT may not use (60 atoms): 14 s on 4 vCPUs (AMD EPYC).", "r²SCAN single point, 13 runs: from 22 s (60 atoms, 18 k-points, light settings) to 4.3 min (60 atoms, 18 k-points, spin-polarised, light settings) on 16 vCPUs (Intel Xeon), summing to 22 min.", "r²SCAN relaxation, 5 runs (60 atoms): from 62 s (50 k-points, 2 steps) to 3.0 min (18 k-points, spin-polarised, 6 steps) on 16 vCPUs (Intel Xeon), summing to 12 min.", "r²SCAN single point with band energies, 6 runs (60 atoms, 50 k-points, spin-polarised): from 2.0 min (bands at 17 k-points) to 6.7 min (bands at 44 k-points) on 16 vCPUs, summing to 26 min.", "r²SCAN single point with density of states (60 atoms, 12 k-points, 96-point k-mesh for the density of states, spin-polarised): 5.4 min on 16 vCPUs (Intel Xeon).", "r²SCAN+SOC single point with density of states (60 atoms, 12 k-points, 96-point k-mesh for the density of states): 54 min on 32 vCPUs (Intel Xeon).", "r²SCAN+SOC single point with band energies (60 atoms, 12 k-points, bands at 18 k-points): 15 min on 16 vCPUs (Intel Xeon).", "Together these used 50 vCPU-hours."]}}